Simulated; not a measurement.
{"formula": "CaLaPdPt", "space_group": "F-43m", "property": "optical response and colour of a metal", "method": {"name": "r²SCAN", "program": "dft", "known_error": "In our tests on 21 metals, its reflectance near 633 nm missed the measured one by 4 percentage points in the median, but by 19 to 28 in copper, TiN and AuAl₂, and in an earlier test by 38 in VN."}, "notes": ["The spectrum is that of independent particles, without local fields or spin–orbit coupling. The free electrons' damping isn't calculated, but taken as 0.1 eV. The transitions between bands are smeared by 0.1 eV, and their lifetimes, which would smooth peaks and dips, are left out.", "A reflectance is a flat surface's at normal incidence, and the colour is that of its mirror reflection in daylight. They and ε are means over polarisations. The film is free-standing and has that mean ε, and the sunlight is AM1.5G. The sphere is far smaller than the wavelength, and a value for a range is a mean over photon energy. The dip is the lowest clear local minimum from 390 to 750 nm, and its place is only rough.", "r²SCAN misplaces the f levels of La, so the transitions from or to them are unreliable.", "The lowest plasmon is taken as the first energy at which ε₁ rises through zero with an ε₂ under 2, or under 5 if that zero is sharp. The strongest peak of energy loss can lie far higher. Over 8 eV ε₁ often grazes zero, so the plasmon can be many eV wide, and another zero could have counted. Its energy hasn't been tested against measurement."], "structure": {"cell": {"a": 7.155}, "sites": [["Ca", "4a", 0, 0, 0], ["La", "4b", 0.5, 0.5, 0.5], ["Pd", "4c", 0.25, 0.25, 0.25], ["Pt", "4d", 0.75, 0.75, 0.75]], "relaxed_in": "r²SCAN", "starting_structure": "a calculated one from the Alexandria database"}, "values": {"unscreened_plasma_energy_of_free_electrons_eV": 5.03, "lowest_plasmon_eV": 10.33, "interband_onset_eV": null, "reflectance_percent": {"450 nm": 40, "550 nm": 52, "633 nm": 47, "650 nm": 47}, "permittivity_at_633_nm": {"ε1": 1.5, "ε2": 15}, "dip_in_reflectance": {"wavelength_nm": 450, "reflectance_percent": 40}, "interband_ε2": {"0.5 eV": 12, "0.75 eV": 6.7, "1 eV": 8.8, "1.25 eV": 21, "1.5 eV": 20, "2 eV": 15, "3 eV": 11, "5 eV": 10}, "colour_CIELAB": {"L*": 76, "a*": -6, "b*": 9, "C*": 11}, "sunlight_absorbed_by_an_opaque_piece_percent": 46, "daylight_through_a_10_nm_film_percent": 31, "absorption_of_a_small_sphere_in_water_um2_per_um3": {"400 to 700 nm": 21, "700 to 1350 nm": 8.0}, "mean_interband_ε2_from_800_to_2500_nm": 13}, "ground_state": {"method": "r²SCAN", "program": "dft", "energy_above_hull_meV_per_atom": 45, "magnetic_order": "none"}, "notes_on_the_results": {"notes": ["The mean ε₁ first rises through zero at 1.04 eV, but with an ε₂ of 12 that is too damped to count as a plasmon. The lowest zero that is sharp, or has little loss, is the plasmon at 10.33 eV.", "Up to 8 eV, the mean ε₂ of the transitions between bands has local peaks of 22 at 1.4 eV and 11 at 5.1 eV. It is already over 1 at 0.3 eV, the lowest energy that is looked at, so no onset is given. A clear window, in which it stays under 1 just above the plasmon, is looked for only where the plasmon lies under 5 eV.", "Between 0.5 and 5 eV, a small sphere of it in water absorbs with its most prominent peak at 4.16 eV, where its cross-section for each volume is 51 μm² per μm³ and ε is 0.35 + 6.5i. The sphere's plasmon needs ε₁ near −3.5 and a small ε₂."]}, "run_times": {"this_property": ["r²SCAN single point with independent-particle optics (4 atoms, 9×9×9 k-mesh, 84 bands, k·p interpolation between the k-points): 52 s on 4 vCPUs (Intel Xeon)."]}}